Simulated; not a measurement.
{"property": "capture of carriers at a defect's level", "host": "α-Al₂O₃", "formula": "Al2O3", "space_group": "R-3c", "defect": "an interstitial Ni", "symbol": "Ni_i", "level": "(-1/-2)", "series": ["Capture at the levels of Ni_i in α-Al₂O₃", "Capture at the (-1/-2) level of Ni_i in α-Al₂O₃, alone and with a neighbouring defect", "Capture at the (-1/-2) level of interstitials in α-Al₂O₃", "Capture at the (-1/-2) level of interstitial Ni, in several hosts"], "method": "Every value is calculated by DFT, and not measured, in our plane-wave PAW DFT code. Each is under its method's name: the screened hybrid HSE06; DD-r²SCAN, which is r²SCAN with a share of 1/ε∞ = 0.322 of unscreened exact exchange; the middle-range hybrid HISS; or plain r²SCAN, whose gap is too narrow. The cell has 190 sites, on r²SCAN's lattice, with one mean-value k-point and smooth cutoffs centred on 510 eV (HSE06 and HISS) and 540 eV (DD-r²SCAN and r²SCAN). Each charge's start came from a search of many sites, shapes and spins in r²SCAN and HSE06. HSE06 relaxed those starts. To find two states that a downhill path joins, one charge's structure is then given the other charge and relaxed. Each method relaxed both states at those spins, and followed each along the line through the minima, with closed shells kept unpolarised. Lower electronic states were searched for at both minima's structures, and not at the other points. The points take a looser SCF tolerance than the default, which moved a test's energy by under 0.2 meV. Where the carrier leaves its orbital on the defect, the difference of the two curves is extended as a straight line. Levels have Kumagai and Oba's correction (Phys. Rev. B 89, 195205), and count from that method's own band edges. The ions beyond the cell are added, as a second vibration that a point charge displaces, to the relaxation energies, Huang–Rhys factors, light, barriers and cross-sections. Cross-sections follow Alkauskas, Yan and Van de Walle (Phys. Rev. B 90, 075202), on each method's anharmonic curves. All take HSE06's electron–phonon coupling with the bands within 26 meV of the edge, uncorrected for the cell's charge, and a point charge's Sommerfeld factor at HSE06's harmonic mean mass. That analysis is by our own code. There is no spin–orbit coupling, dispersion term, vibrational entropy or narrowing of the gap by vibrations.", "lab_check": {"result": "This kind missed most of the marks that were set before it was compared with measurements. Only its levels passed. The figures are HSE06's, mostly for Si, Ge and GaN, and no gate oxide or silicon nitride was checked.", "levels": "Passed in HSE06 and DD-r²SCAN, and missed in the other two. 55 of 57 were found, and missed by 0.13 eV on average (10% of the gap), and by up to 0.67. DD-r²SCAN's missed by 0.13, HISS's by 0.18 and r²SCAN's by 0.28. Differences within a host missed by 0.14 eV, which is 90% of their mean size, though those over 0.2 eV had the right sign in 93% of pairs. The only three in oxides (Ga₂O₃ and ZnO) were all about 0.4 eV too shallow (34 to 71% of their depth). HSE06's gaps of GaN and AlN are 8% too narrow, and the other hybrids' 5 to 16% too wide. Oxides' gaps may be further off.", "relaxation_energies": "Missed. 20 were too large by 0.17 eV on average (53% of the measured mean), as an offset and not a factor, and the other hybrids' were larger still. In GaN about 0.07 eV of that comes from how the measured ones are defined. Changes within a host were good to 28%, and those over 0.1 eV had the right sign in 96% of pairs. Ten phonon energies were 37% too low, largely as they leave out the ions beyond the cell.", "light": "Missed. All 16 energies were too low, by 0.45 eV on average (17%; DD-r²SCAN's missed by 12% and HISS's by 11%) and by up to 1.3 in ZnO, though changes over 0.2 eV within a host all had the right sign. Ten widths in GaN were within 11% on average, but their order was unreliable.", "cross_sections": "Missed badly. 30 of 44 got a value. The 16 that release under three times their relaxation energy were off by a median factor of 10, and by up to 10⁵. The other 14 were off by a median factor of about 6,000, and by up to 10¹⁰ or more, nearly all too low, as were all 7 at attractive centres.", "barriers": "Missed. The cross-sections' own had a value for only 11, which missed by 0.02 eV on average, or as much as their size. Of the 16 classical barriers on the curves, 8 were under 0.1 eV, and the rest were 0.12 to 2.3 eV. So a high barrier or a small cross-section here doesn't show that the real capture is slow."}, "known_error": "A random sample, of 69 levels of 25 defects, was repeated in HSE06 in a cell about twice as large, at one k-point. In gaps over 2 eV the levels moved by 0.3% of the gap on average, the relaxation energies by 1.5% of their mean and the barriers by 5% of theirs. In narrower gaps those were 1.3%, 7% and 27%, the last mostly in a few cases. Cross-sections typically moved under twofold, but at worst by over 10⁵ (in Ge). By the later, fuller set of those repeats, about one in nine distances between the minima, and one in seven Huang–Rhys factors, moved by 10% or more. Searching 26 crossings in all coordinates changed their barriers by about 20% of their mean, and lowered 5 by over 0.1 eV. In a small cell, VASP's HSE06 repeated 172 sums of the two relaxation energies to 0.3% of their mean in the wider gaps, and to 0.5% in the narrower. In one more it ended in another electronic state, and was 55% higher. A barrier that rests on an extended curve is rough. Searching 47 defects again, with three times the random moves, found a state that was over 0.1 eV lower at 5 of their 154 stable charges (3%), all in oxides.", "definitions": "Q is the mass-weighted distance along the straight line from the higher charge's minimum (x = 0) to the lower's (x = 1). A charge's relaxation energy is its energy at the other's structure above its own minimum. Its phonon energy is from the cell's curvature along Q about that minimum, and its Huang–Rhys factor counts the phonons in its relaxation. A barrier on the curves is the least classical energy at which the two states meet, with the carrier at its band's edge. Tunnelling or a crossing off the line can make a real activation energy far lower, and a repulsive centre's field adds to it. Marcus's is (released − λ)²/4λ, for the mean relaxation energy λ, where the two are within twofold. A capture is inverted if it releases more than the final charge's relaxation energy. Light's energies are vertical ones, between the level and that band's edge. They're given where they lie in the gap and both charges keep the carrier on the defect, and don't show that it glows. A width is at half height, for a Gaussian. It takes one vibration along the line for all those in the cell, and so is narrower than they would give wherever soft and stiff ones both take part. A cross-section is for direct capture by many phonons alone, into one final structure, and is the coefficient over √(3kT/m), with the density-of-states mass. It leaves out capture through excited or hydrogen-like states, other vibrations, Auger capture and light, so a real one can be far larger. The carrier is taken to be in its band, though many oxides trap holes by themselves. A host's atom between the sites, with an empty site beside it, has sometimes just swung aside by about 1 Å, with its bonds whole. A small v is a vacancy.", "notes_with_values_in_HSE06_unless_they_name_another_method": ["Some of these results are doubtful; see the notes after them."], "band_gap_eV": {"HSE06": 8.11, "DD-r²SCAN": 10.15, "HISS": 9.45, "r²SCAN": 7.15}, "level_above_valence_band_eV": {"HSE06": 6.8, "DD-r²SCAN": 7.94, "HISS": 7.51, "r²SCAN": 6.07}, "distance_between_the_minima_u½Å": {"HSE06": 4.24, "DD-r²SCAN": 3.88, "HISS": 3.8, "r²SCAN": 4.43}, "longest_move_of_an_atom_Å": {"HSE06": 0.65, "DD-r²SCAN": 0.64, "HISS": 0.63, "r²SCAN": 0.67}, "part_of_each_relaxation_energy_from_ions_beyond_the_cell_eV": 0.39, "states": [{"charge": -1, "net_spin_μB": 1, "structure_in_HSE06": "One Ni lies between the sites, with 4 O at 1.97 to 2.31 Å and 4 Al at 2.18 to 2.28 Å. Of the host's other atoms, these have drawn apart: O–Al from 1.97 to 2.61 Å.", "relaxation_energy_eV": {"HSE06": 1.82, "DD-r²SCAN": 1.79, "HISS": 1.89, "r²SCAN": 1.84}, "phonon_energy_meV": {"HSE06": 31, "DD-r²SCAN": 35, "HISS": 35, "r²SCAN": 32}, "Huang_Rhys_factor": {"HSE06": 50.0, "DD-r²SCAN": 43.0, "HISS": 46.0, "r²SCAN": 48.0}}, {"charge": -2, "net_spin_μB": 0, "structure_in_HSE06": "One O lies between the sites, with 4 Al at 1.76 to 1.95 Å and 2 O at 2.12 to 2.20 Å. One Ni lies between the sites, with 3 O at 1.98 to 2.42 Å and 4 Al at 2.15 to 2.26 Å. A 4-fold site of O is empty, 1.33 Å from the O and 1.44 Å from the Ni. Those two atoms are 2.59 Å apart. Of the host's other atoms, these have drawn apart: Al–O from 1.97 to 2.70 Å.", "relaxation_is_a_rough_one_from_an_extended_curve_in": "HSE06 and r²SCAN", "relaxation_energy_eV": {"HSE06": 2.09, "DD-r²SCAN": 2.41, "HISS": 2.44, "r²SCAN": 1.89}, "phonon_energy_meV": {"HSE06": 54, "DD-r²SCAN": 59, "HISS": 59, "r²SCAN": 52}, "Huang_Rhys_factor": {"HSE06": 35.0, "DD-r²SCAN": 38.0, "HISS": 38.0, "r²SCAN": 32.0}}], "electron_capture": {"reaction": "Ni_i(-1) + e⁻ → Ni_i(-2)", "centre": "repulsive", "energy_released_eV": {"HSE06": 1.32, "DD-r²SCAN": 2.21, "HISS": 1.93, "r²SCAN": 1.08}, "barrier_on_the_curves_eV": {"DD-r²SCAN": 0.01, "HISS": 0.05}, "Marcus's_barrier_eV": {"HSE06": 0.05, "DD-r²SCAN": 0.0, "HISS": 0.01, "r²SCAN": 0.08}, "absorbed_light_that_frees_the_carrier_eV": {"HSE06": 3.14, "DD-r²SCAN": 4.0, "HISS": 3.83, "r²SCAN": 2.93}, "direct_multiphonon_cross_section_at_300_K_cm²": {"HSE06": 5.1e-17, "DD-r²SCAN": 2.6e-15, "HISS": 6.9e-16, "r²SCAN": 1.3e-17}, "its_range_among_the_hybrids_in_decades": 1.7, "in_HSE06": {"coupling_eV_per_u½Å": 0.13, "coupling_taken_at": "Ni_i(-2)", "Sommerfeld_factor_at_300_K": 0.011, "coefficient_at_300_K_cm³_per_s": 9.5e-10, "cross_section_cm²": {"150 K": 2.7e-18, "450 K": 2.2e-16}, "its_activation_energy_near_300_K_eV": 0.1}}, "hole_capture": {"reaction": "Ni_i(-2) + h⁺ → Ni_i(-1)", "centre": "attractive", "energy_released_eV": {"HSE06": 6.8, "DD-r²SCAN": 7.94, "HISS": 7.51, "r²SCAN": 6.07}, "barrier_rests_on_an_extended_curve_in": "HSE06, DD-r²SCAN and HISS", "barrier_on_the_curves_eV": {"HSE06": "over 2.5", "DD-r²SCAN": "over 2.5", "HISS": "over 2.5", "r²SCAN": "over 2.5"}, "Marcus's_barrier_eV": {"HSE06": "over 2.5", "DD-r²SCAN": "over 2.5", "HISS": "over 2.5", "r²SCAN": 2.37}, "emitted_light_eV": {"HSE06": 4.98, "DD-r²SCAN": 6.15, "HISS": 5.62, "r²SCAN": 4.23}, "its_width_at_0_K_eV": {"HSE06": 0.61, "HISS": 0.62, "r²SCAN": 0.61}, "doubts_on_the_cross_section": "In HSE06 the capture releases over three times its relaxation energy, where one vibration gives far too little, and other routes usually take over. An attractive centre often captures much faster through its hydrogen-like states.", "direct_multiphonon_cross_section_at_300_K_cm²": {"HSE06": "under 1e-24", "DD-r²SCAN": "under 1e-24", "HISS": "under 1e-24", "r²SCAN": "under 1e-24"}, "in_HSE06": {"coupling_eV_per_u½Å": 0.0097, "coupling_taken_at": "Ni_i(-2)", "Sommerfeld_factor_at_300_K": 31.0}}, "agreement_between_methods": {"the_level_lies": {"in the gap's upper half": "HSE06, DD-r²SCAN, HISS and r²SCAN"}, "the_lower_barrier_on_the_curves_is": {"the electron's": "HSE06, DD-r²SCAN, HISS and r²SCAN"}, "the_electron's_capture_is": {"not inverted": "HSE06, DD-r²SCAN, HISS and r²SCAN"}, "the_hole's_capture_is": {"inverted": "HSE06, DD-r²SCAN, HISS and r²SCAN"}, "range_of_λ_among_the_hybrids_as_percent_of_its_mean": 10}, "atoms_in_HSE06": {"orbital_that_takes_the_carrier": "By Löwdin's projections at x = 0.5 and one k-point, which can make like atoms differ, it has 24% on Ni1 (mostly s), 14% on Al4 (mostly p), 13% on O2 (mostly p), 7% on Al1 (mostly p), 6% on O1 (mostly p) and 6% on Al2 (mostly p), and 2% on the half of the atoms that is furthest from the defect.", "bonds_and_near_distances_that_change_most_Å_from_-1_to_-2": ["Al5–O2 2.734 → 1.852", "O2–Ni1 1.981 → 2.590", "Al1–O5 2.146 → 2.514", "Al1–O6 2.010 → 2.353", "Al5–O8 2.006 → 2.228", "Al5–O9 2.006 → 2.204"], "columns": "atom | place at x = 0, in Å from the defect's middle | move to x = 1, in Å | moments at x = 0 and 1, in μB | Bader charges likewise", "nearest_atoms": ["Ni1 | 0.00 0.00 0.00 | 0.07 -0.02 -0.04 | 0.22 0.00 | -0.68 -1.31", "O1 | -1.20 0.76 -1.37 | 0.03 -0.10 -0.05 | 0.07 0.00 | -1.64 -1.65", "O2 | 0.52 0.96 1.65 | -0.18 0.26 0.57 | 0.13 0.00 | -1.63 -1.76", "Al1 | -0.20 2.13 0.41 | 0.04 -0.15 0.31 | 0.03 0.00 | 2.53 2.44", "Al2 | -0.23 -0.73 2.07 | -0.01 0.10 -0.04 | 0.03 0.00 | 2.55 2.51", "Al3 | -0.23 -0.78 -2.06 | -0.03 -0.01 -0.07 | 0.05 0.00 | 2.54 2.57", "O3 | 1.60 -0.95 -1.25 | -0.10 0.02 0.02 | 0.09 0.00 | -1.72 -1.70", "Al4 | 2.15 0.66 -0.37 | -0.03 0.07 0.05 | 0.11 0.00 | 2.48 2.47", "O4 | -1.93 -0.63 1.11 | -0.04 -0.01 -0.01 | 0.00 0.00 | -1.71 -1.72", "O5 | 1.27 2.11 -1.16 | 0.08 -0.04 -0.13 | 0.03 0.00 | -1.74 -1.72", "O6 | -0.95 3.29 -1.05 | 0.00 -0.02 -0.04 | 0.00 0.00 | -1.73 -1.72", "O7 | 1.50 2.20 3.36 | 0.20 0.09 0.09 | 0.01 0.00 | -1.72 -1.72", "Al5 | -0.21 2.00 4.07 | 0.08 -0.09 -0.20 | 0.00 0.00 | 2.58 2.59", "O8 | -1.68 2.03 5.43 | -0.02 0.00 0.02 | 0.00 0.00 | -1.72 -1.72", "O9 | 0.50 3.30 5.43 | 0.01 0.03 0.01 | 0.00 0.00 | -1.72 -1.72"]}, "curves_in_HSE06": {"columns": "x | Q in u½Å | the cell's energy in eV above its own minimum, of Ni_i(-1) | of Ni_i(-2). Brackets mark a point that the curve leaves out, as one charge's electrons are changing their state there or before it, and a dash one that wasn't obtained.", "points": ["-0.80 | -3.40 | 2.639 | (4.663)", "-0.64 | -2.69 | 1.444 | (3.461)", "-0.46 | -1.96 | 0.652 | (2.636)", "-0.29 | -1.24 | 0.221 | (2.136)", "0.00 | 0.00 | 0.000 | (1.637)", "0.17 | 0.71 | 0.048 | 1.388", "0.33 | 1.41 | 0.175 | 1.093", "0.50 | 2.12 | 0.367 | 0.755", "0.67 | 2.83 | 0.623 | 0.412", "0.83 | 3.53 | 0.960 | 0.127", "1.00 | 4.24 | 1.427 | 0.000", "1.19 | 5.02 | 2.246 | 0.258", "1.27 | 5.39 | (2.844) | 0.640", "1.38 | 5.84 | (3.884) | 1.460", "1.47 | 6.23 | – | 2.674"]}, "host_crystal": {"primitive_cell_Å": ["-4.7596 0.0000 0.0000", "2.3798 -4.1219 0.0000", "-2.3798 1.3740 4.3321"], "supercell_matrix": [[-2, -3, -1], [0, 2, -1], [3, 0, -1]], "nearest_image_Å": 12.7, "means_over_directions_in_r²SCAN": {"optical_permittivity": 3.1, "static_permittivity": 10.1, "mean_longitudinal_optical_phonon_meV": 108}, "masses_of_one_band_and_valley_in_HSE06": {"electron": {"density_of_states": 0.38, "harmonic_mean": 0.38}, "hole": {"density_of_states": 2.1, "harmonic_mean": 0.9}}}, "notes_on_the_results": {"notes_with_values_in_HSE06_unless_they_name_another_method": ["Ni_i(-1) is never the lowest charge (a negative U), by at least 0.61 eV: 0 and -2 are equal at 7.40 eV from the valence band's edge.", "In HSE06, DD-r²SCAN, HISS and r²SCAN an atom moves by over 0.6 Å, so one straight vibration describes the change only roughly.", "In DD-r²SCAN the carrier changes its orbital on the defect between the minima. The curves keep to one orbital, so barriers beyond that change are less sure."]}, "run_times": ["HSE06 relaxation and search for lower electronic states in our DFT code, 3 runs (191 atoms): 21 to 31 s each on one H100.", "HSE06 in our DFT code: both charges' relaxations, the points of both curves, and the searches for lower electronic states (191 atoms): 173 s on one H100.", "HSE06 relaxation of the perfect supercell, and band edges in the primitive cell, in our DFT code (190 atoms): 22 s on one H200.", "HSE06 electron–phonon couplings with the band edges in our DFT code (191 atoms): 143 s on one H100.", "DD-r²SCAN in our DFT code: both charges' relaxations, the points of both curves, and the searches for lower electronic states (191 atoms): 289 s on one H100.", "DD-r²SCAN relaxation of the perfect supercell, and band edges in the primitive cell, in our DFT code (190 atoms): 14 s on one H200.", "HISS in our DFT code: both charges' relaxations, the points of both curves, and the searches for lower electronic states (191 atoms): 258 s on one H100.", "HISS relaxation of the perfect supercell, and band edges in the primitive cell, in our DFT code (190 atoms): 28 s on one H200.", "r²SCAN in our DFT code: both charges' relaxations, the points of both curves, and the searches for lower electronic states (191 atoms): 694 s on 32 vCPUs (AMD EPYC 9755).", "r²SCAN relaxation of the perfect supercell, and band edges in the primitive cell, in our DFT code (190 atoms): 12 s on 32 vCPUs (AMD EPYC)."]}